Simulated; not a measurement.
{"formula": "Fe4NiPt", "space_group": "Pmmm", "property": "plasma frequency and Fermi velocity", "method": {"name": "r²SCAN", "program": "The DFT code and BoltzTraP2 26.3.1", "known_error": "In our tests on 28 metals, its plasma frequencies missed the measured ones by 13% in the median and were mostly too high, most of all in the magnets Fe and FeSn, at 1.7 and 2.6 times the measured."}, "notes": ["BoltzTraP2 interpolated the bands from 456 irreducible k-points. The sums over the Fermi surface are at 300 K, without spin–orbit coupling. The plasma frequency is Drude's, unscreened. All electrons are taken to have one mean free path λ, which isn't calculated. Correlations that make electrons heavier are left out.", "These are the figures of the magnetic order that is given, and can change much with that order.", "The remaining notes are on the crystal's structure and ground state.", "r²SCAN puts the magnetic metals Cr, Fe and Co too low in energy beside many of their compounds, so one that has been made can seem unstable, most of all where that element is among its competing phases.", "r²SCAN can give a metal moments that are too large, or that the real one lacks, and can choose the wrong order."], "values": {"plasma_frequency_eV": 6.07, "rms_fermi_velocity_1e5_m_per_s": 5.57, "resistivity_times_mean_free_path_1e-16_ohm_m2": 10.1, "lowest_plasma_frequency_eV": 5.67, "highest_plasma_frequency_eV": 6.37, "resistivity_times_mean_free_path_along_best_axis_1e-16_ohm_m2": 8.34, "resistivity_times_mean_free_path_along_worst_axis_1e-16_ohm_m2": 12.0, "spin_polarisation_of_current_percent": 65}, "structure": {"cell": {"a": 2.711, "b": 3.223, "c": 8.578}, "sites": [["Fe", "2q", 0, 0, 0.3181], ["Fe", "2t", 0.5, 0.5, 0.1575], ["Ni", "1a", 0, 0, 0], ["Pt", "1h", 0.5, 0.5, 0.5]], "relaxed_in": "r²SCAN", "starting_structure": "a calculated one from the Alexandria database"}, "ground_state": {"method": "r²SCAN", "program": "dft", "energy_above_hull_meV_per_atom": 61, "magnetic_order": "ferromagnetic"}, "notes_on_the_results": {"notes": ["The plasma frequency is 6.37 eV along b, 6.14 along c and 5.67 along a, with a root mean square of 6.07.", "The resistivity times λ is 8.34 × 10⁻¹⁶ Ω m² along b, 10.6 along a and 12.0 along c, with a harmonic mean of 10.1.", "The mean plasma frequency is 5.52 eV for the majority spin and 2.52 eV for the minority spin, which add in squares. In these sums the two spins have 0.13 and 0.44 states per eV and atom, with root-mean-square velocities of 10.7 and 2.62 × 10⁵ m/s. With one relaxation time, the current's spin polarisation is 65%, in favour of the majority spin."]}, "run_times": {"this_property": ["r²SCAN single point with band energies, 3 runs (6 atoms, 1,144 k-points, spin-polarised): from 9 s (bands at 180 k-points) to 35 s (bands at 456 k-points) on 16 vCPUs, summing to 56 s.", "BoltzTraP2, band interpolation and Boltzmann transport, 2 runs (6 atoms): 41 s (13 bands, 456 irreducible k-points) and 46 s (14 bands, 180 irreducible k-points) on 4 vCPUs (AMD EPYC).", "Together these used 21 vCPU-minutes."]}}